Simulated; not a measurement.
{"formula": "Tl2CaThSe4", "space_group": "P2/m", "property": "electric field gradients and quadrupole couplings", "method": {"name": "r²SCAN+rVV10", "program": "dft", "known_error": "In our tests on 74 crystals, 83 quadrupole couplings of various elements lay typically 10% from the measured ones, and within 25% four times in five, though small ones can be far off."}, "notes": ["The gradients are for atoms at rest. Vzz is the tensor's principal value of largest size. A coupling is the size of eQVzz/h, for the isotope's tabulated quadrupole moment Q (Stone, IAEA, INDC(NDS)-0833, 2021). A site's number counts its element's sites in the structure's order.", "Spin–orbit coupling is left out, which can move the gradients at and beside Tl and Th. In our tests it moved some heavy elements' by next to nothing, and Bi's in Bi₂Se₃ by over half.", "We haven't compared a gradient at Tl1, Tl2 and Th with measurement, so the known error doesn't cover it.", "The remaining notes are on the crystal's structure and ground state.", "The gap in r²SCAN+rVV10 is typically 20 to 30% too narrow, by our tests.", "With spin–orbit coupling a gap in r²SCAN+rVV10 is usually too narrow, so it needn't be nearer the real one than the gap without."], "caution": "Some of these results are doubtful; see the notes after them.", "values": {"sites": {"Tl1": {"Vzz_1e21_V_per_m2": -5.79, "asymmetry": 0.41}, "Tl2": {"Vzz_1e21_V_per_m2": -5.63, "asymmetry": 0.47}, "Ca": {"Vzz_1e21_V_per_m2": 0.75, "asymmetry": 0.22, "Vzz_axis": "at 32° to its shortest bond (to Se)", "isotope": "43Ca", "quadrupole_coupling_size_MHz": 0.741, "highest_NQR_line_MHz": 0.158}, "Th": {"Vzz_1e21_V_per_m2": -13.3, "asymmetry": 0.96, "isotope": "229Th", "quadrupole_coupling_size_MHz": 997, "highest_NQR_line_MHz": 265}, "Se1": {"Vzz_1e21_V_per_m2": 3.21, "asymmetry": 0.82}, "Se2": {"Vzz_1e21_V_per_m2": 2.82, "asymmetry": 0.4}}}, "structure": {"cell": {"a": 7.322, "b": 4.299, "c": 8.056, "beta": 107.86}, "sites": [["Tl", "1a", 0, 0, 0], ["Tl", "1e", 0.5, 0.5, 0], ["Ca", "1f", 0, 0.5, 0.5], ["Th", "1g", 0.5, 0, 0.5], ["Se", "2m", 0.2444, 0, 0.7089], ["Se", "2n", 0.2683, 0.5, 0.2885]], "relaxed_in": "r²SCAN+rVV10", "starting_structure": "a calculated one from the Alexandria database"}, "ground_state": {"method": "r²SCAN+rVV10", "program": "dft", "energy_above_hull_meV_per_atom": 18, "magnetic_order": "none"}, "notes_on_the_results": {"notes": ["Where the asymmetry is near 1, Vzz's sign and axis say little."]}, "run_times": {"this_property": ["r²SCAN+rVV10 single point with electric field gradients (8 atoms, 168 k-points): 32 s on 4 vCPUs (Intel Xeon)."]}}